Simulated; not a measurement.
{"formula": "RbYVBr6", "space_group": "P-31c", "property": "effective masses", "method": {"name": "r²SCAN+U+rVV10 without spin–orbit coupling or phonons, as the bare bands' conductivity masses, averaged over each edge's carriers at 300 K", "program": "The DFT code and BoltzTraP2 26.3.1"}, "notes": ["A carrier's mass is the harmonic mean over directions.", "The distance to the next band is the least at one k-point, among the states within 0.1 eV of the edge.", "A density-of-states mass is that of one band with both spins which would hold as many carriers.", "The moments are held in their order, which a real crystal may have lost at 300 K. Another order, even of nearly the same energy, can halve or double a heavy mass.", "Values are capped at 50 mₑ. A heavier mass is only rough, and the interpolation's noise can make it far too light.", "These masses can depend strongly on the U, and with the same U two codes differed by a quarter in one of our tests. Real carriers in such a crystal may hop as small polarons, which are left out.", "Coordinates of k are in the reciprocal axes of the conventional cell.", "The remaining notes are on the crystal's structure and ground state.", "In our tests on five chlorides and bromides, the gap in r²SCAN with a U was up to 1.5 eV too narrow.", "r²SCAN+U+rVV10 can choose the wrong magnetic order, or give one to a crystal that really has none."], "caution": "Some of these results are doubtful; see the notes after them.", "structure": {"cell": {"a": 6.994, "c": 15.028}, "sites": [["Rb", "2b", 0, 0, 0], ["Y", "2c", "1/3", "2/3", 0.25], ["V", "2d", "2/3", "1/3", 0.25], ["Br", "12i", 0.0145, 0.3726, 0.6455]], "relaxed_in": "r²SCAN+U+rVV10 (U = 1 eV on V)", "starting_structure": "a calculated one from the Alexandria database"}, "values": {"electron_mass_mₑ": 10, "electron_masses_by_direction_mₑ": {"in the ab plane": 7.9, "along c": 30}, "electron_density_of_states_mass_mₑ": 9.7, "effective_density_of_conduction_states_at_300_K_per_cm3": 7.6e+20, "conduction_bottom_at": "near k = (0.67, −0.33, 0.05)", "distance_to_the_next_conduction_band_of_its_spin_eV": 0.0, "distance_to_the_conduction_bottom_of_the_other_spin_eV": 0.08, "hole_mass_mₑ": 48, "hole_masses_by_direction_mₑ": {"in the ab plane": 40, "along c": "over 50"}, "hole_density_of_states_mass_mₑ": 17, "effective_density_of_valence_states_at_300_K_per_cm3": 1.7e+21, "valence_top_at": "M", "distance_to_the_next_valence_band_of_its_spin_eV": 0.0, "distance_to_the_valence_top_of_the_other_spin_eV": 1.64}, "ground_state": {"method": "r²SCAN+U+rVV10", "program": "dft", "energy_above_hull_meV_per_atom": 36, "magnetic_order": "ferromagnetic", "kind_of_order_is_decided_in_this_method": false}, "notes_on_the_results": {"notes": ["The conduction band comes within 0.02 eV of its bottom at M too.", "Two bands of one spin meet at the conduction bottom, to within 5 meV.", "Holes, whose edge lies at M: 40.2 mₑ in the ab plane and 75 along c, with a harmonic mean of 47.6. Their density-of-states mass, that of one band with both spins which would hold as many carriers as all their valleys do, is 16.9 mₑ. At the edge's own wavevector, the next band of its spin lies 0.02 eV lower. Among the states within 0.1 eV of the edge, that vertical distance falls to zero. The other spin's edge lies about 1.64 eV lower.", "HSE06 puts the conduction bottom at M, so the electrons' masses may differ from these.", "A check of the slopes at some points suggests that the interpolation makes the holes about 13% too heavy.", "The remaining notes are on the crystal's structure and ground state.", "The magnetic order is undecided, since the lowest states are too close to rank with confidence."], "on_the_method": {"known_error": "We have no test on magnets or on bands as narrow as its electrons' and holes', whose masses depend strongly on the functional and the U, and whose real carriers often hop as small polarons."}}, "run_times": {"this_property": ["r²SCAN+U+rVV10 single point with band energies, 6 runs (18 atoms, 75 k-points, spin-polarised): from 10 s (bands at 2 k-points) to 2.2 min (bands at 320 k-points) on 16 vCPUs, summing to 4.8 min.", "BoltzTraP2, band interpolation and Boltzmann transport (18 atoms, 20 bands, 59 irreducible k-points): 4 s on 4 vCPUs (AMD EPYC).", "Together these used 78 vCPU-minutes."]}}